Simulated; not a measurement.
{"material": "Pm-3n W(100) on Pnnm CuSe₂(010)", "family": "joints between two conductors", "design": {"substrate": "CuSe2", "film": "W Pm-3n", "fit": 1}, "method": "One abrupt interface between two stoichiometric slabs in vacuum, at 0 K, with the film strained to the substrate. Indices are on the axes of each space group's standard setting. Each crystal was relaxed beforehand in r²SCAN+rVV10 in VASP. The learned potential PET-MAD ranked its faces and endings, and with D3 chose the arrangement, and but for magnetic metals and some other magnets set the film's thinning and inner displacements and each slab's far face, which DFT holds as they are. r²SCAN+rVV10 in our DFT code (PAW, 480 eV, dipole correction) relaxed up to 6 Å on each side of the interface, and the same atoms of each slab alone, for up to three pairs of endings. The values are those of the pair with the highest work of separation less the cost of its two cuts, which is the potential's less what the bare slabs gain in DFT.", "check_against_measurements": {"summary": "The works were compared with published values for 30 pairs. The 6 pairs of solid elements, whose values rest on estimated surface energies, were 0.27 J/m² off (root mean square), but the 24 of a metal on a carbide, nitride or boride, mostly measured as liquid drops and then raised by 28% (the median by which the solid metals' calculated surface energies exceed their liquids' measured surface tensions), were 1.3 J/m² too high on average, and their differences hardly beat predicting none (1.15 against 1.26 J/m²). The work functions of 41 faces, nearly all of elements, were 0.31 eV off, and 0.11 eV too low on average. Works between other compounds, and the distance, are unchecked. About a fifth of the library was added after this comparison: most of its magnets, ordered alloys and semimetals, every crystal of over 24 atoms, and those with Pr, Nd or a noble gas.", "properties": {"work of separation": {"bar": "missed, with an error in a change of 1.18 J/m², against a bar of 0.45 and 1.44 for predicting no change", "least_change_taken_as_resolved": "1.45 J/m²"}, "contact potential": {"bar": "missed, with an error in a change of 0.41 eV, against a bar of 0.30 and 0.82 for predicting no change", "least_change_taken_as_resolved": "0.45 eV"}}}, "warnings": ["Nothing tests how far the two crystals would react in time, or whether this interface could be grown. Other faces, endings or oxygen contents can give very different values."], "caution": "Some of these results are doubtful; see the notes after them.", "substrate": {"formula": "CuSe2", "space_group": "Pnnm", "lattice_lengths_A": [5.006, 6.195, 3.737], "face": "(010)", "cells_in_the_ending": 1, "outer_planes_before_relaxing": "Se, Cu at 0.7 Å, Se at 1.4 Å", "on_the_relaxed_bare_face": "each element's outermost atom lies at a depth of 0.0 Å for Se and 0.9 Å for Cu", "bare_work_function_eV": 5.21}, "film": {"formula": "W", "space_group": "Pm-3n", "lattice_lengths_A": [5.037, 5.037, 5.037], "face": "(100)", "cells_in_the_ending": 1, "outer_planes_before_relaxing": "W₃, W at 1.3 Å, W₃ at 2.5 Å", "note": "The lattice lengths are the unstrained crystal's, and the bare levels the strained film's.", "bare_work_function_eV": 5.17}, "fit": "3 cells of W(100) on 4 of CuSe₂(010), with [010] along [100], in 74.8 Å² and 108 atoms; the film is strained by −0.6% and −1.1% in the plane and +0.6% along its normal", "values": {"work_of_separation_J_per_m2": 3.41, "shortest_distance_across_A": 2.49, "contact_potential_eV": -0.04}, "standard_errors": {"work_of_separation_J_per_m2": 0.07, "contact_potential_eV": 0.39}, "definitions": {"work_of_separation_J_per_m2": "The energy to part the interface into two relaxed slabs, with the film still strained.", "shortest_distance_across_A": "The shortest distance between an atom of the substrate and one of the film.", "contact_potential_eV": "The film's work function less the substrate's, on the bare faces that join.", "standard_errors": "Rough allowances for tied endings, a field in a slab, charge in r²SCAN's bands or a semimetal's gap on the k-mesh. They aren't statistical, and leave out the method's own error."}, "search": ["the learned potential PET-MAD, with D3's dispersion, relaxed 32 placings of 2 pairs of endings, and has a work of separation of 3.56 J/m² for this one", "CuSe₂ ends, before relaxing and in one cell of its face, in Se, Cu at 0.7 Å, Se at 1.4 Å", "W ends, before relaxing and in one cell of its face, in W₃, W at 1.3 Å, W₃ at 2.5 Å"], "other_endings": ["in the same DFT with W ending in W, W₃ at 1.3 Å, W at 2.5 Å, which ranks 0.10 J/m² behind: contact potential −0.81 eV and work of separation 3.27 J/m², with a bare work function of 4.40 eV for W and W–Se nearest across (its joined cell's furthest atom, of Se, moved 2.65 Å; less sure, for a rearranged joined cell and the start of a reaction or of mixing)", "another pair of endings ties with the first, in this ranking or in the potential's alone, so its values could have come first"], "bonding": "shortest distance across 2.49 Å (W–Se, the film's atom first); contacts within 1.17 times their covalent radii and 0.7 Å of both atoms' shortest: W–Se 32.1 per nm² at 2.49–3.20 Å, W–Cu 6.7 per nm² at 2.59–2.89 Å", "structure": {"cell_A": [[0.0, 5.006, 0.0], [-14.949, 0.0, 0.0], [0.0, 0.0, 38.4]], "symbols": "Se Cu Se Se Cu Se Se Cu Se Se Cu Se Se Cu Se Se Cu Se Se Cu Se Se Cu Se Se Cu Se Se Cu Se Se Cu Se Se Cu Se Se Cu Se Se Cu Se Se Cu Se Se Cu Se W W W W W W W W W W W W W W W W W W W W W W W W W W W W W W W W W W W W W W W W W W W W W W W W W W W W W W W W W W W W", "substrate_atoms": 48, "positions_from_the_learned_potential_A": [[-11.22, 3.91, 6.86], [-9.35, 2.55, 7.77], [-11.22, 0.89, 8.13], [-9.35, 3.47, 10.05], [-11.22, 0.02, 10.68], [-9.35, 1.56, 11.41], [-11.06, 4.17, 13.14], [-9.35, 2.48, 13.73], [-11.13, 1.02, 14.57], [-10.32, 3.01, 18.33], [-12.85, 2.54, 18.0], [-8.05, 0.47, 18.89], [-7.48, 3.91, 6.86], [-5.61, 2.55, 7.77], [-7.48, 0.89, 8.13], [-5.61, 3.47, 10.05], [-7.48, 0.02, 10.68], [-5.61, 1.56, 11.41], [-7.52, 4.1, 13.38], [-5.74, 2.36, 13.79], [-7.57, 1.04, 14.71], [-5.46, 3.33, 18.07], [-5.14, 0.96, 18.14], [-2.66, 0.43, 18.93], [-3.75, 3.91, 6.86], [-1.88, 2.55, 7.77], [-3.74, 0.89, 8.13], [-1.87, 3.47, 10.05], [-3.74, 0.02, 10.68], [-1.87, 1.56, 11.41], [-3.96, 3.96, 13.18], [-2.02, 2.46, 13.7], [-3.97, 0.8, 14.67], [-2.09, 3.01, 16.04], [-3.66, 4.59, 16.66], [-0.37, 2.96, 18.43], [-0.01, 3.91, 6.86], [-13.09, 2.55, 7.77], [-0.01, 0.89, 8.13], [-13.09, 3.47, 10.05], [-0.01, 0.02, 10.68], [-13.08, 1.56, 11.41], [-14.92, 4.13, 13.0], [-13.05, 2.48, 13.79], [-0.07, 1.0, 14.43], [-12.83, 3.57, 15.98], [-0.12, 4.22, 15.99], [-12.88, 0.31, 18.97], [-7.84, 4.65, 31.54], [-10.34, 4.66, 30.57], [-9.1, 2.16, 30.34], [-6.59, 2.15, 30.34], [-7.85, 4.66, 29.15], [-7.85, 2.15, 27.87], [-10.34, 0.89, 27.9], [-10.34, 3.41, 27.9], [-7.85, 4.66, 26.6], [-10.34, 4.66, 25.36], [-9.1, 2.15, 25.36], [-6.61, 2.15, 25.36], [-7.84, 4.65, 24.06], [-7.83, 2.13, 22.86], [-10.31, 0.89, 22.86], [-10.32, 3.4, 22.84], [-7.83, 4.6, 21.36], [-10.33, 4.65, 20.23], [-9.09, 2.16, 20.47], [-6.59, 2.11, 20.41], [-2.86, 4.65, 31.54], [-5.35, 4.66, 30.57], [-4.12, 2.16, 30.34], [-1.61, 2.15, 30.34], [-2.87, 4.66, 29.15], [-2.87, 2.15, 27.87], [-5.36, 0.89, 27.9], [-5.36, 3.41, 27.9], [-2.87, 4.66, 26.6], [-5.36, 4.66, 25.36], [-4.11, 2.15, 25.36], [-1.62, 2.15, 25.36], [-2.87, 4.65, 24.07], [-2.89, 2.13, 22.87], [-5.35, 0.91, 22.83], [-5.36, 3.42, 22.84], [-2.88, 4.59, 21.42], [-5.37, 4.56, 20.3], [-4.11, 2.11, 20.43], [-1.6, 2.14, 20.52], [-12.83, 4.65, 31.54], [-0.37, 4.66, 30.57], [-14.08, 2.16, 30.34], [-11.57, 2.15, 30.34], [-12.83, 4.66, 29.15], [-12.83, 2.15, 27.87], [-0.38, 0.89, 27.9], [-0.38, 3.41, 27.9], [-12.83, 4.66, 26.6], [-0.38, 4.66, 25.36], [-14.08, 2.15, 25.36], [-11.59, 2.15, 25.36], [-12.82, 4.66, 24.07], [-12.82, 2.13, 22.89], [-0.38, 0.89, 22.88], [-0.38, 3.42, 22.86], [-12.79, 4.57, 21.47], [-0.32, 4.63, 20.29], [-14.05, 2.12, 20.54], [-11.57, 2.1, 20.47]], "relaxed_positions_A": [[-11.22, 3.91, 6.86], [-9.35, 2.55, 7.77], [-11.22, 0.89, 8.13], [-9.35, 3.47, 10.05], [-11.22, 0.02, 10.68], [-9.35, 1.56, 11.41], [-11.03, 4.13, 13.11], [-9.32, 2.46, 13.72], [-11.1, 0.97, 14.56], [-10.04, 2.99, 18.32], [-12.51, 2.52, 18.02], [-7.69, 0.41, 18.91], [-7.48, 3.91, 6.86], [-5.61, 2.55, 7.77], [-7.48, 0.89, 8.13], [-5.61, 3.47, 10.05], [-7.48, 0.02, 10.68], [-5.61, 1.56, 11.41], [-7.48, 4.08, 13.42], [-5.69, 2.36, 13.75], [-7.53, 1.06, 14.72], [-5.01, 3.21, 18.15], [-5.13, 0.85, 18.11], [-2.42, 0.44, 18.93], [-3.75, 3.91, 6.86], [-1.88, 2.55, 7.77], [-3.74, 0.89, 8.13], [-1.87, 3.47, 10.05], [-3.74, 0.02, 10.68], [-1.87, 1.56, 11.41], [-3.91, 3.96, 13.17], [-1.95, 2.5, 13.69], [-3.91, 0.81, 14.67], [-2.07, 2.91, 16.07], [-3.52, 4.64, 16.66], [-0.07, 2.99, 18.41], [-0.01, 3.91, 6.86], [-13.09, 2.55, 7.77], [-0.01, 0.89, 8.13], [-13.09, 3.47, 10.05], [-0.01, 0.02, 10.68], [-13.08, 1.56, 11.41], [-14.9, 4.11, 13.0], [-12.99, 2.42, 13.76], [-0.06, 0.97, 14.44], [-12.78, 3.49, 15.94], [-0.07, 4.09, 15.89], [-12.55, 0.29, 18.97], [-7.58, 4.61, 31.56], [-10.08, 4.61, 30.59], [-8.84, 2.11, 30.36], [-6.33, 2.11, 30.35], [-7.59, 4.61, 29.17], [-7.59, 2.11, 27.89], [-10.08, 0.85, 27.91], [-10.08, 3.37, 27.92], [-7.59, 4.61, 26.62], [-10.08, 4.61, 25.38], [-8.84, 2.11, 25.38], [-6.34, 2.11, 25.38], [-7.59, 4.61, 24.07], [-7.58, 2.09, 22.88], [-10.07, 0.87, 22.86], [-10.07, 3.39, 22.85], [-7.6, 4.54, 21.44], [-10.08, 4.59, 20.27], [-8.84, 2.09, 20.46], [-6.33, 2.06, 20.43], [-2.6, 4.61, 31.56], [-5.09, 4.61, 30.59], [-3.85, 2.11, 30.36], [-1.34, 2.11, 30.35], [-2.61, 4.61, 29.17], [-2.61, 2.11, 27.89], [-5.1, 0.85, 27.91], [-5.1, 3.37, 27.92], [-2.61, 4.61, 26.62], [-5.1, 4.61, 25.38], [-3.85, 2.11, 25.38], [-1.36, 2.11, 25.38], [-2.61, 4.61, 24.06], [-2.61, 2.1, 22.87], [-5.1, 0.86, 22.85], [-5.09, 3.38, 22.85], [-2.62, 4.56, 21.43], [-5.13, 4.54, 20.35], [-3.85, 2.08, 20.39], [-1.35, 2.13, 20.49], [-12.56, 4.61, 31.56], [-0.11, 4.61, 30.59], [-13.82, 2.11, 30.36], [-11.31, 2.11, 30.35], [-12.57, 4.61, 29.17], [-12.57, 2.11, 27.89], [-0.11, 0.85, 27.91], [-0.12, 3.37, 27.92], [-12.57, 4.61, 26.62], [-0.12, 4.61, 25.38], [-13.82, 2.11, 25.38], [-11.33, 2.11, 25.38], [-12.57, 4.61, 24.08], [-12.57, 2.1, 22.9], [-0.12, 0.86, 22.87], [-0.12, 3.39, 22.86], [-12.56, 4.54, 21.49], [-0.11, 4.61, 20.3], [-13.79, 2.08, 20.49], [-11.31, 2.08, 20.45]], "largest_force_eV_per_A": 0.064}, "notes_on_the_results": {"warnings": ["The joined cell has rearranged, moving an atom of Cu in CuSe₂ by 4.9 Å, and another search could end elsewhere.", "The crystals have begun to react or mix, and the values include that. These atoms have lost at least half of their shortest bonds to their own crystal, and are bonded to the other: 2 Se of CuSe₂ (from Cu to W).", "In the joined cell, through much of the slab of CuSe₂, some distances between neighbours have changed by about 0.3 Å beyond any strain, so it may no longer have the structure that is named."]}, "run_times": ["structure search with the learned potential PET-MAD and D3 (108 atoms): 335 s on 16 vCPUs (AMD EPYC).", "r²SCAN+rVV10 relaxation of a slab in our DFT code, 5 runs (48 to 108 atoms): 105 to 990 s each on 16 vCPUs (Intel Xeon).", "r²SCAN+rVV10 single point of a slab in our DFT code, 5 runs (48 to 108 atoms): 43 to 230 s each on 16 vCPUs (Intel Xeon)."]}